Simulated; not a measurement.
{"formula": "AgIrF7", "space_group": "Pnma", "property": "a calculation that gave no result", "of": {"calculation": "a fit to the energies of spin orders", "settings": {"transition": "Néel"}}, "method": {"name": "a fit to the energies of spin orders, for the crystal as relaxed in r²SCAN", "program": "The DFT code for the ground state"}, "notes": ["The remaining notes are on the crystal's structure and ground state.", "The ground state's band edges weren't searched for again with spin–orbit coupling, so its gap with that may be too wide. The ground state's two gaps alone don't show whether spin–orbit coupling has inverted the bands.", "The magnetic orders were compared without spin–orbit coupling, which is strong on Ir, and can change which is lowest.", "r²SCAN can choose the wrong magnetic order, or give one to a crystal that really has none."], "caution": "The crystal's structure or ground state is in some doubt; see the notes after the results.", "structure": {"cell": {"a": 7.891, "b": 7.078, "c": 10.386}, "sites": [["Ag", "4c", 0.1495, 0.25, 0.245], ["Ir", "4c", 0.3057, 0.25, 0.5587], ["F", "4c", 0.0208, 0.25, 0.0154], ["F", "4c", 0.0946, 0.25, 0.6318], ["F", "4c", 0.401, 0.25, 0.2039], ["F", "8d", 0.1189, 0.5657, 0.1793], ["F", "8d", 0.2352, 0.0674, 0.4365]], "relaxed_in": "r²SCAN", "starting_structure": "a measured one from the Crystallography Open Database"}, "ground_state": {"method": "r²SCAN", "program": "dft", "energy_above_hull_meV_per_atom": 7, "magnetic_order": "antiferromagnetic"}, "notes_on_the_results": {"notes": ["The calculation in r²SCAN gave no ordering temperature. The couplings were to be fitted to the energies of collinear orders. 11 runs were made, in cells of up to 36 atoms, of which 7 are left out, for moments that changed their sizes or directions. The k-meshes have 36 points. That leaves too few to fix the couplings, so there are no values. Spins that turn over or change size with their order don't follow a Heisenberg model.", "The remaining notes are on the crystal's structure and ground state.", "Without a U, the gap in r²SCAN of a compound with moments on an open d shell can be several times too narrow."]}, "run_times": {"this_calculation": ["r²SCAN single point, 11 runs (36 atoms, 36 k-points, spin-polarised): 15 s to 2.5 min each on 16 vCPUs, summing to 6.8 min."]}}